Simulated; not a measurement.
{"formula": "La6Ge2PTe3", "space_group": "C2/m", "property": "plasma frequency and Fermi velocity", "method": {"name": "r²SCAN+rVV10", "program": "The DFT code and BoltzTraP2 26.3.1", "known_error": "In our tests on 28 metals, its plasma frequencies missed the measured ones by 13% in the median and were mostly too high, most of all in the magnets Fe and FeSn, at 1.7 and 2.6 times the measured."}, "notes": ["BoltzTraP2 interpolated the bands from 168 irreducible k-points. The sums over the Fermi surface are at 300 K, without spin–orbit coupling. The plasma frequency is Drude's, unscreened. All electrons are taken to have one mean free path λ, which isn't calculated. Correlations that make electrons heavier are left out."], "values": {"plasma_frequency_eV": 2.54, "rms_fermi_velocity_1e5_m_per_s": 5.74, "resistivity_times_mean_free_path_1e-16_ohm_m2": 44.7, "lowest_plasma_frequency_eV": 2.18, "highest_plasma_frequency_eV": 2.83, "resistivity_times_mean_free_path_along_best_axis_1e-16_ohm_m2": 37.5, "resistivity_times_mean_free_path_along_worst_axis_1e-16_ohm_m2": 58.3}, "structure": {"cell": {"a": 19.652, "b": 4.447, "c": 9.036, "beta": 104.66}, "sites": [["La", "4i", 0.1599, 0, 0.0966], ["La", "4i", 0.1722, 0, 0.569], ["La", "4i", 0.4941, 0, 0.7673], ["Ge", "4i", 0.3348, 0, 0.6696], ["P", "2a", 0, 0, 0], ["Te", "2c", 0, 0, 0.5], ["Te", "4i", 0.3335, 0, 0.1664]], "relaxed_in": "r²SCAN+rVV10", "starting_structure": "a calculated one from the Alexandria database"}, "ground_state": {"method": "r²SCAN+rVV10", "program": "dft", "energy_above_hull_meV_per_atom": 1, "magnetic_order": "none"}, "notes_on_the_results": {"notes": ["The plasma frequency is 2.83 eV along b, 2.57 at 10° from the normal to the ab plane and 2.18 at 10° from a, with a root mean square of 2.54. On their own k-mesh, these sums have 0.24 states per eV and atom at the Fermi level.", "The resistivity times λ is 37.5 × 10⁻¹⁶ Ω m² along b, 43.0 at 11° from the normal to the ab plane and 58.3 at 11° from a, with a harmonic mean of 44.7."]}, "run_times": {"this_property": ["r²SCAN+rVV10 single point with band energies, 3 runs (12 atoms, 135 k-points): from 16 s (bands at 64 k-points) to 34 s (bands at 320 k-points) on 16 vCPUs (AMD EPYC), summing to 71 s.", "BoltzTraP2, band interpolation and Boltzmann transport, 2 runs (12 atoms, 3 bands): 2 s (168 irreducible k-points) and 3 s (64 irreducible k-points) on 4 vCPUs (AMD EPYC).", "Together these used 19 vCPU-minutes."]}}